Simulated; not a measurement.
{"formula": "AlOCl", "space_group": "Pmmn", "property": "cell", "units": {"volume": "Å³ per atom", "a": "Å", "b": "Å", "c": "Å"}, "notes": ["A calculated cell leaves out zero-point and thermal expansion, unless its method names them.", "The starting structure is a calculated one from the Materials Project, with 6 atoms in the primitive cell.", "A method without structure_from relaxed the crystal itself. Its time sums all of its runs on this crystal, with any search of magnetic orders. A method with structure_from starts from that ground state, whose runs its time leaves out, and so does one with relaxed_again_from, which then relaxes the crystal by its own method. Runs on elements and free atoms, which many crystals share, are mostly left out too. Machines differ, so like runs' times can differ severalfold. K-points are counted before symmetry."], "caution": "Some of these results are doubtful; see the notes after them.", "calculated": {"learned potentials": [{"method": "MACE-MPA-0 (a learned potential that was trained on PBE), at its own relaxed structure and not DFT's", "program": "UPET 0.3.1; MACE 0.3.16; ASE 3.30", "calculation": "a look by learned potentials", "notes": ["If its parts are held together only weakly, the volume can be far off, since the energy then changes little with the gaps between them and no potential has dispersion."], "values": {"volume": 17.47}, "vCPU_hours": 0.39, "longest_run": "The learned potentials MACE-MPA-0, PET-MAD, PET-OMat and PET-OMATPES, relaxation in each (8 atoms): 48 s on 4 vCPUs (AMD EPYC)", "time_is_shared_with": ["PET-MAD", "PET-OMATPES"]}, {"method": "PET-MAD (a learned potential that was trained on r²SCAN), at its own relaxed structure and not DFT's", "program": "UPET 0.3.1; MACE 0.3.16; ASE 3.30", "calculation": "a look by learned potentials", "notes": ["If its parts are held together only weakly, the volume can be far off, since the energy then changes little with the gaps between them and no potential has dispersion."], "values": {"volume": 15.25}, "vCPU_hours": 0.39, "longest_run": "The learned potentials MACE-MPA-0, PET-MAD, PET-OMat and PET-OMATPES, relaxation in each (8 atoms): 48 s on 4 vCPUs (AMD EPYC)", "time_is_shared_with": ["PET-OMATPES", "MACE-MPA-0"]}, {"method": "PET-OMATPES (a learned potential that was trained on r²SCAN), at its own relaxed structure and not DFT's", "program": "UPET 0.3.1; MACE 0.3.16; ASE 3.30", "calculation": "a look by learned potentials", "notes": ["If its parts are held together only weakly, the volume can be far off, since the energy then changes little with the gaps between them and no potential has dispersion."], "values": {"volume": 15.17}, "vCPU_hours": 0.39, "longest_run": "The learned potentials MACE-MPA-0, PET-MAD, PET-OMat and PET-OMATPES, relaxation in each (8 atoms): 48 s on 4 vCPUs (AMD EPYC)", "time_is_shared_with": ["PET-MAD", "MACE-MPA-0"]}], "the local density approximation": [{"method": "LDA", "program": "our DFT code", "values": {"volume": 14.25, "a": 3.112, "b": 3.597, "c": 7.64}, "vCPU_hours": 0.061, "longest_run": "Our DFT code, LDA relaxation (6 atoms, 100 k-points, 8 steps): 17 s on 4 vCPUs (Intel Xeon)"}], "GGAs": [{"method": "BLYP", "program": "our DFT code", "caution": "Some of these results are doubtful; see the notes after them.", "values": {"volume": 25.18, "a": 3.213, "b": 3.666, "c": 12.825}, "vCPU_hours": 0.096, "longest_run": "Our DFT code, BLYP relaxation (6 atoms, 100 k-points, 28 steps): 43 s on 4 vCPUs (Intel Xeon)"}, {"method": "PBE", "program": "VASP 6.6.1", "values": {"volume": 17.24, "a": 3.17, "b": 3.663, "c": 8.909}}, {"method": "PBE", "program": "our DFT code", "values": {"volume": 17.25, "a": 3.171, "b": 3.663, "c": 8.91}, "vCPU_hours": 0.06, "longest_run": "Our DFT code, PBE relaxation (6 atoms, 100 k-points, 10 steps): 14 s on 4 vCPUs (Intel Xeon)"}, {"method": "PBEsol", "program": "our DFT code", "values": {"volume": 15.88, "a": 3.139, "b": 3.638, "c": 8.344}, "vCPU_hours": 0.05, "longest_run": "Our DFT code, PBEsol relaxation (6 atoms, 360 k-points, 2 steps): 13 s on 4 vCPUs (Intel Xeon)"}, {"method": "PBEsol", "program": "VASP 6.6.1", "values": {"volume": 15.93, "a": 3.138, "b": 3.64, "c": 8.369}}, {"method": "revPBE", "program": "our DFT code", "caution": "Some of these results are doubtful; see the notes after them.", "values": {"volume": 19.87, "a": 3.192, "b": 3.69, "c": 10.122}, "vCPU_hours": 0.063, "longest_run": "Our DFT code, revPBE relaxation (6 atoms, 100 k-points, 13 steps): 16 s on 4 vCPUs (Intel Xeon)"}, {"method": "RPBE", "program": "our DFT code", "caution": "Some of these results are doubtful; see the notes after them.", "values": {"volume": 18.5, "a": 3.198, "b": 3.697, "c": 9.386}, "vCPU_hours": 0.061, "longest_run": "Our DFT code, RPBE relaxation (6 atoms, 100 k-points, 11 steps): 14 s on 4 vCPUs (Intel Xeon)"}], "GGAs with dispersion forces": [{"method": "BEEF-vdW", "program": "VASP 6.6.1", "values": {"volume": 15.87, "a": 3.184, "b": 3.655, "c": 8.185}}, {"method": "optB86b-vdW", "program": "VASP 6.6.1", "values": {"volume": 14.97, "a": 3.158, "b": 3.638, "c": 7.819}}, {"method": "optB88-vdW", "program": "VASP 6.6.1", "values": {"volume": 15.01, "a": 3.169, "b": 3.635, "c": 7.817}}, {"method": "PBE+D3", "program": "our DFT code", "values": {"volume": 15.0, "a": 3.151, "b": 3.637, "c": 7.856}, "vCPU_hours": 0.046, "longest_run": "Our DFT code, PBE+D3 relaxation (6 atoms, 100 k-points, 8 steps): 11 s on 4 vCPUs (Intel Xeon)"}, {"method": "rev-vdW-DF2", "program": "VASP 6.6.1", "values": {"volume": 15.0, "a": 3.161, "b": 3.637, "c": 7.829}}, {"method": "revPBE+D3", "program": "our DFT code", "values": {"volume": 14.78, "a": 3.15, "b": 3.634, "c": 7.747}, "vCPU_hours": 0.061, "longest_run": "Our DFT code, revPBE+D3 relaxation (6 atoms, 432 k-points, 2 steps): 19 s on 4 vCPUs (Intel Xeon)"}, {"method": "rVV10", "program": "VASP 6.6.1", "values": {"volume": 15.09, "a": 3.192, "b": 3.644, "c": 7.784}}, {"method": "vdW-DF-cx", "program": "VASP 6.6.1", "values": {"volume": 15.16, "a": 3.151, "b": 3.641, "c": 7.932}}, {"method": "vdW-DF2", "program": "VASP 6.6.1", "values": {"volume": 15.76, "a": 3.235, "b": 3.655, "c": 7.998}}, {"method": "vdW-DF3-opt2", "program": "VASP 6.6.1", "values": {"volume": 14.84, "a": 3.156, "b": 3.632, "c": 7.766}}], "meta-GGAs": [{"method": "LAK", "program": "VASP 6.6.1", "values": {"volume": 14.96, "a": 3.161, "b": 3.618, "c": 7.848}}, {"method": "MS2", "program": "VASP 6.6.1", "values": {"volume": 15.76, "a": 3.141, "b": 3.623, "c": 8.309}}, {"method": "revTPSS", "program": "VASP 6.6.1", "caution": "Some of these results are doubtful; see the notes after them.", "values": {"volume": 18.19, "a": 3.154, "b": 3.646, "c": 9.49}}, {"method": "r²SCAN", "program": "our DFT code", "values": {"volume": 15.36, "a": 3.148, "b": 3.62, "c": 8.085}, "vCPU_hours": 0.08, "longest_run": "Our DFT code, r²SCAN relaxation (6 atoms, 400 k-points, 2 steps): 22 s on 4 vCPUs (Intel Xeon)"}, {"method": "r²SCAN", "program": "VASP 6.6.1", "values": {"volume": 15.26, "a": 3.143, "b": 3.62, "c": 8.046}}, {"method": "r²SCAN", "program": "ABINIT 10.8.3", "values": {"volume": 15.39, "a": 3.152, "b": 3.62, "c": 8.093}}, {"method": "r²SCAN+D3", "program": "our DFT code", "values": {"volume": 14.73, "a": 3.139, "b": 3.611, "c": 7.795}, "vCPU_hours": 0.067, "longest_run": "Our DFT code, r²SCAN+D3 relaxation (6 atoms, 100 k-points, 9 steps): 19 s on 4 vCPUs (Intel Xeon)"}, {"method": "r²SCAN+D4", "program": "our DFT code", "values": {"volume": 14.84, "a": 3.141, "b": 3.612, "c": 7.846}, "vCPU_hours": 0.069, "longest_run": "Our DFT code, r²SCAN+D4 relaxation (6 atoms, 400 k-points, 2 steps): 21 s on 4 vCPUs (Intel Xeon)"}, {"method": "r²SCAN+rVV10", "program": "our DFT code", "values": {"volume": 14.73, "a": 3.142, "b": 3.612, "c": 7.787}, "vCPU_hours": 0.067, "longest_run": "Our DFT code, r²SCAN+rVV10 relaxation (6 atoms, 100 k-points, 9 steps): 15 s on 4 vCPUs (Intel Xeon)"}, {"method": "SCAN", "program": "VASP 6.6.1", "values": {"volume": 15.09, "a": 3.14, "b": 3.614, "c": 7.98}}], "hybrid functionals": [{"method": "B3LYP", "program": "our DFT code", "caution": "Some of these results are doubtful; see the notes after them.", "values": {"volume": 21.41, "a": 3.18, "b": 3.627, "c": 11.14}, "vCPU_hours": 0.28, "longest_run": "Our DFT code, r²SCAN relaxation (6 atoms, 400 k-points, 2 steps): 22 s on 4 vCPUs (Intel Xeon)"}, {"method": "HSE06", "program": "our DFT code", "values": {"volume": 16.7, "a": 3.142, "b": 3.623, "c": 8.804}, "vCPU_hours": 0.22, "longest_run": "Our DFT code, r²SCAN relaxation (6 atoms, 400 k-points, 2 steps): 22 s on 4 vCPUs (Intel Xeon)"}, {"method": "HSE06", "program": "VASP 6.6.1", "values": {"volume": 16.9, "a": 3.142, "b": 3.624, "c": 8.906}}, {"method": "HSE06+D3", "program": "our DFT code", "values": {"volume": 14.46, "a": 3.12, "b": 3.599, "c": 7.725}, "vCPU_hours": 0.19, "longest_run": "Our DFT code, r²SCAN+rVV10 relaxation (6 atoms, 100 k-points, 9 steps): 15 s on 4 vCPUs (Intel Xeon)"}, {"method": "HSEsol", "program": "our DFT code", "values": {"volume": 15.61, "a": 3.122, "b": 3.604, "c": 8.325}, "vCPU_hours": 0.31, "longest_run": "Our DFT code, HSEsol relaxation (6 atoms, 36 k-points, 9 steps): 42 s on 16 vCPUs (AMD EPYC)"}, {"method": "PBE0", "program": "our DFT code", "values": {"volume": 16.72, "a": 3.142, "b": 3.621, "c": 8.818}, "vCPU_hours": 0.28, "longest_run": "Our DFT code, r²SCAN relaxation (6 atoms, 400 k-points, 2 steps): 22 s on 4 vCPUs (Intel Xeon)"}, {"method": "r²SCAN0", "program": "our DFT code", "values": {"volume": 15.16, "a": 3.132, "b": 3.597, "c": 8.076}, "vCPU_hours": 0.22, "longest_run": "Our DFT code, r²SCAN relaxation (6 atoms, 400 k-points, 2 steps): 22 s on 4 vCPUs (Intel Xeon)"}, {"method": "r²SCANh", "program": "our DFT code", "values": {"volume": 15.3, "a": 3.142, "b": 3.611, "c": 8.091}, "vCPU_hours": 0.21, "longest_run": "Our DFT code, r²SCAN relaxation (6 atoms, 400 k-points, 2 steps): 22 s on 4 vCPUs (Intel Xeon)"}]}, "without_a_value": [{"methods": ["AM05 in VASP"], "why": "It gave no result. The electrons did not reach self-consistency."}, {"methods": ["r²SCAN-L in VASP"], "why": "Our set-up doesn't run it."}, {"methods": ["OFR2 in VASP"], "why": "Our set-up doesn't run it."}], "notes_on_the_results": {"notes_on_several_methods": [{"methods": ["BLYP", "revPBE", "RPBE", "revTPSS", "B3LYP"], "note": "Its relaxation moved far from the starting structure, so its bonding may differ from the real crystal's."}, {"methods": ["BLYP", "revPBE", "RPBE", "revTPSS", "B3LYP"], "note": "Its layers, chains or molecules are all but unbound in this functional, so its volume probably depends on where the relaxation stopped."}]}}